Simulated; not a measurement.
{"formula": "La2O3", "space_group": "P-3m1", "property": "effective masses", "method": {"name": "r²SCAN without spin–orbit coupling or phonons, as the bare bands' conductivity masses, averaged over each edge's carriers at 300 K", "program": "The DFT code and BoltzTraP2 26.3.1", "known_error": "In our tests against HSE06 with spin–orbit coupling, r²SCAN's mean masses were 8% off for the electrons of 12 semiconductors and 13% off for the holes of nine, which were mostly too light."}, "notes": ["A carrier's mass is the harmonic mean over directions.", "The distance to the next band is the least at one k-point, among the states within 0.1 eV of the edge.", "The remaining notes are on the crystal's structure and ground state.", "The gap in r²SCAN is typically 20 to 30% too narrow, by our tests."], "values": {"electron_mass_mₑ": 1.7, "electron_masses_by_direction_mₑ": {"in the ab plane": 2.1, "along c": 1.2}, "electron_density_of_states_mass_mₑ": 2.9, "effective_density_of_conduction_states_at_300_K_per_cm3": 1.3e+20, "conduction_bottom_at": "K", "distance_to_the_next_conduction_band_eV": 0.8, "hole_mass_mₑ": 2.4, "hole_masses_by_direction_mₑ": {"in the ab plane": 4.4, "along c": 1.3}, "hole_density_of_states_mass_mₑ": 9.8, "effective_density_of_valence_states_at_300_K_per_cm3": 7.8e+20, "valence_top_at": "L", "distance_to_the_next_valence_band_eV": 0.08}, "structure": {"cell": {"a": 3.935, "c": 6.126}, "sites": [["La", "2d", "1/3", "2/3", 0.2461], ["O", "1a", 0, 0, 0], ["O", "2d", "1/3", "2/3", 0.6461]], "relaxed_in": "r²SCAN", "starting_structure": "a calculated one from the Materials Project"}, "ground_state": {"method": "r²SCAN", "program": "dft", "energy_above_hull_meV_per_atom": 0, "magnetic_order": "none"}, "run_times": {"this_property": ["r²SCAN single point with band energies, 5 runs (5 atoms, 144 k-points): from 5 s (bands at 82 k-points) to 14 s (bands at 320 k-points) on 4 vCPUs (Intel Xeon), summing to 48 s.", "BoltzTraP2, band interpolation and Boltzmann transport (5 atoms, 4 bands, 570 irreducible k-points): 13 s on 4 vCPUs (AMD EPYC).", "Together these used 4.1 vCPU-minutes."]}}